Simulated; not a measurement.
{"formula": "FePd9In2", "space_group": "P4/mmm", "property": "magnetic ground state among collinear orders", "method": {"name": "r²SCAN", "program": "dft", "known_error": "On metals of V to Ni other than oxides and halides in our tests, it told rightly whether a magnet has a net moment or is an antiferromagnet in 82 of 96, made strong magnets' net moments 14% too large on average, and gave moments to 13 of 22 that have no magnetic order. Its competing phases and elements may have used any of our builds. Put on one zero, their energies agreed within 0.13 meV per atom in nine of ten, but about one magnetic run in fifty ended in another state."}, "notes": ["The moments are spins alone, and a site's is that within a sphere whose radius is about 0.4 of its atom's shortest bond.", "A label such as Pd1 counts that element's sites, in the structure's order.", "r²SCAN puts the magnetic metals Cr, Fe and Co too low in energy beside many of their compounds, so one that has been made can seem unstable, most of all where that element is among its competing phases.", "Plain r²SCAN's moments in the antiferromagnetic metals that we tested were about right where the measured ones are large, but 1 to 2 μB too high where those are about 2 μB or less. Plain r²SCAN also gives moments, small or large, to many metals that have no magnetic order."], "caution": "Some of these results are doubtful; see the notes after them.", "structure": {"cell": {"a": 3.973, "c": 11.746}, "sites": [["Fe", "1a", 0, 0, 0], ["Pd", "1c", 0.5, 0.5, 0], ["Pd", "2e", 0, 0.5, 0.5], ["Pd", "2h", 0.5, 0.5, 0.328], ["Pd", "4i", 0, 0.5, 0.1559], ["In", "2g", 0, 0, 0.3296]], "relaxed_in": "r²SCAN", "starting_structure": "a calculated one, made by putting other elements into a structure from the Materials Project or the Crystallography Open Database and relaxing it with the learned potential PET-OMat"}, "values": {"magnetic_order": "antiferromagnetic", "kind_of_order_is_decided_in_this_method": false, "net_moment_μB_per_formula_unit": 0.0, "site_moments_μB": {"Fe": [3.57, -3.57], "Pd1": [0.32, -0.32], "Pd3": [0.04, -0.04], "Pd4": [0.22, -0.22]}, "list_of_orders": [{"order": "parallel spins", "energy_meV_per_magnetic_atom": 0}, {"order": "the ground state's order (spins opposed in none of the Fe–Fe pairs at 3.97 Å and all at 11.75 Å)", "energy_meV_per_magnetic_atom": 1.4}, {"order": "spins opposed in 1/4 of the Fe–Fe pairs at 3.97 Å and none at 11.75 Å", "energy_meV_per_magnetic_atom": 53}, {"order": "spins opposed in half of the Fe–Fe pairs at 3.97 Å and all at 11.75 Å", "energy_meV_per_magnetic_atom": 68}, {"order": "spins opposed in all of the Fe–Fe pairs at 3.97 Å and all at 11.75 Å", "energy_meV_per_magnetic_atom": 85}]}, "ground_state": {"method": "r²SCAN", "program": "dft", "energy_above_hull_meV_per_atom": 22}, "notes_on_the_results": {"notes": ["By their coarse meshes of k-points, the list's energies can be several meV off.", "The magnetic order is undecided, since the lowest states are too close to rank with confidence. One of them has a net moment of 4.5 μB per formula unit, and the values are for another. Spins are parallel out to 11.24 Å, and opposed in all of the Fe–Fe pairs at 11.75 Å and in none at 11.92 Å. The spins form alternating (001) layers, 11.7 Å apart.", "This is the lowest state found from eight collinear starts. The list's distances and energies, per Fe, are from rougher runs with fewer k-points, on the structure relaxed from parallel spins. With the full k-points, and relaxed only where that promised a gain, this state lies 2.7 meV per Fe below parallel spins. Relaxing this order promised next to no gain, so its structure is the one to which the parallel start relaxed. The list leaves out further states, from +69 up."]}}